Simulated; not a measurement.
{"formula": "ZrHTeI", "space_group": "R3m", "property": "relaxed structure and formation energy", "method": {"name": "r²SCAN+rVV10", "program": "dft", "known_error": "On layered crystals in our tests, it missed measured formation enthalpies by 0.08 eV per atom and volumes by 1.9% on average. Its competing phases and elements may have used any of our builds. Put on one zero, their energies agreed within 0.13 meV per atom in nine of ten, but about one magnetic run in fifty ended in another state."}, "notes": ["A learned potential took the relaxation's first steps, and DFT finished it. No distortion of lower symmetry was looked for, except any that an order of spins or orbitals brings, so the crystal may be unstable against one.", "The values with spin–orbit coupling rest on a further run, with no atom moved. All the others leave it out.", "The hull is built from a list of measured and predicted phases of these elements, in the same method. Most of those were relaxed by a learned potential and then loosely by DFT, which in a few left the potential's cell as it was.", "In our tests the cohesive energies of 22 transition metals missed by 0.4 eV per atom on average, and a compound carries its elements' errors in proportion.", "The formation energy leaves out zero-point energy, which matters with so much hydrogen.", "Our list of phases has no other structure of this formula, so none was compared.", "The gap in r²SCAN+rVV10 is typically 20 to 30% too narrow, by our tests.", "With spin–orbit coupling a gap in r²SCAN+rVV10 is usually too narrow, so it needn't be nearer the real one than the gap without."], "values": {"formation_energy_eV_per_atom": -0.963, "energy_above_hull_meV_per_atom": 0, "cohesive_energy_eV_per_atom": 4.03, "band_gap_eV": 1.47, "gap_is_direct": false, "least_direct_gap_eV": 1.97, "density_g_per_cm3": 6.26, "volume_Å3_per_atom": 23.01, "magnetic_order": "none", "formation_energy_with_spin_orbit_eV_per_atom": -0.955, "band_gap_with_spin_orbit_eV": 1.27, "least_direct_gap_with_spin_orbit_eV": 1.75, "dimensions_of_bonding": 2, "is_polar": true, "nearest_neighbours_Å": {"Zr–H": 2.18, "Zr–Te": 2.91, "H–I": 2.98}, "neighbours": {"Zr": "3 H at 2.18 Å, 3 Te at 2.91 Å and 3 I at 3.01 Å", "H": "3 Zr at 2.18 Å", "Te": "3 Zr at 2.91 Å", "I": "3 H at 2.98 Å and 3 Zr at 3.01 Å"}, "shortest_distances_of_other_pairs_Å": {"Zr–Zr": 3.77}, "lowest_mixture_of_other_formulas": [{"formula": "ZrH2Te", "space_group": "R3m", "share_of_atoms": 0.5, "formation_energy_eV_per_atom": -0.709, "structure_is_from": "Alexandria"}, {"formula": "ZrI4", "space_group": "P2/c", "share_of_atoms": 0.312, "formation_energy_eV_per_atom": -1.061, "structure_is_from": "the Materials Project"}, {"formula": "ZrTe2", "space_group": "P-3m1", "share_of_atoms": 0.188, "formation_energy_eV_per_atom": -1.057, "structure_is_from": "the Materials Project"}], "energy_above_that_mixture_meV_per_atom": -79}, "structure": {"cell": {"a": 3.769, "c": 22.45}, "sites": [["Zr", "3a", 0, 0, 0], ["H", "3a", 0, 0, 0.3356], ["Te", "3a", 0, 0, 0.5807], ["I", "3a", 0, 0, 0.7593]], "relaxed_in": "r²SCAN+rVV10", "before_relaxation": {"source": "a calculated one from the Alexandria database", "space_group": "R3m", "cell": {"a": 3.78, "c": 23.439}, "sites": [["Zr", "3a", 0, 0, 0], ["H", "3a", 0, 0, 0.3351], ["Te", "3a", 0, 0, 0.5835], ["I", "3a", 0, 0, 0.7558]]}}, "notes_on_the_results": {"notes": ["Through its 3 H, 3 Te and 3 I, Zr shares faces with 6 Zr.", "The strongest bonds, judged by their lengths, form layers, and the shortest contact between those is Te–I at 4.10 Å.", "The formation energy is relative to ω-Zr (lower in r²SCAN+rVV10 than its usual form), H₂ molecules, trigonal Te and solid I₂.", "The relaxed crystal is itself among the listed phases, one from Alexandria.", "No moments survive from a start with parallel spins.", "The band gap is indirect, from a point near k = (0.05, 0.05, 1.5) to a point near k = (0.16, 0.16, 0). The least direct gap lies at a point near k = (0.14, 0, 0.5). Here k is in the reciprocal axes of the conventional cell."]}, "run_times": {"relaxation_and_ground_state": ["The learned potential PET-MAD, first guess at the structure, which DFT may not use (4 atoms): 12 s on 4 vCPUs (AMD EPYC).", "r²SCAN+rVV10 single point, 2 runs (4 atoms): 3 s (81 k-points) and 5 s (100 k-points, spin-polarised) on 4 vCPUs (AMD EPYC).", "r²SCAN+rVV10 relaxation, 2 runs (4 atoms): 7 s (100 k-points, 7 steps) and 9 s (400 k-points, 5 steps) on 4 vCPUs (AMD EPYC).", "r²SCAN+rVV10 single point with band energies, 4 runs (4 atoms, 100 k-points): from 4 s (bands at 38 k-points) to 9 s (bands at 96 k-points) on 4 vCPUs (AMD EPYC), summing to 24 s.", "r²SCAN+rVV10+SOC single point with band energies (4 atoms, 81 k-points, bands at 13 k-points): 6 s on 4 vCPUs (AMD EPYC).", "r²SCAN+rVV10+SOC single point with band energies (4 atoms, 81 k-points, with a search for the band edges over many further k-points): 6 s on 16 vCPUs (AMD EPYC).", "Together these used 6.0 vCPU-minutes."]}}